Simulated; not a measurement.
{"formula": "Na3Ce2YS6", "space_group": "C2/m", "property": "relaxed structure and formation energy", "method": {"name": "r²SCAN", "program": "dft", "known_error": "On compounds other than oxides and halides in our tests, it missed measured formation enthalpies by 0.06 eV per atom and volumes by 1.6% on average. Its competing phases and elements may have used any of our builds. Put on one zero, their energies agreed within 0.13 meV per atom in nine of ten, but about one magnetic run in fifty ended in another state."}, "notes": ["A learned potential took the relaxation's first steps, and DFT finished it. No distortion of lower symmetry was looked for, except any that an order of spins or orbitals brings, so the crystal may be unstable against one.", "The hull is built from a list of measured and predicted phases of these elements, in the same method. Most of those were relaxed by a learned potential and then loosely by DFT, which in a few left the potential's cell as it was.", "In our tests the cohesive energies of 22 transition metals missed by 0.4 eV per atom on average, and a compound carries its elements' errors in proportion.", "A label such as Na1 counts that element's sites, in the structure's order.", "The formation energy is relative to bcc Na, fcc Ce, hcp Y (ferromagnetic in r²SCAN, unlike the real metal; the moments lower that metal by about 40 meV per Y atom) and orthorhombic S₈.", "Our list of phases has no other structure of this formula, so none was compared.", "r²SCAN leaves the 4f electron of trivalent Ce at the Fermi level, which can make an insulator a metal. A partly filled 4f shell has several states in r²SCAN, and a calculation can end in one that is up to 0.1 eV per atom above the lowest.", "Beside the open 4f shell of trivalent Ce, Eu or Yb, the gap in r²SCAN usually opens at the 4f levels, and was 4 to 8 times too narrow in our tests on five oxides.", "r²SCAN can choose the wrong magnetic order, or give one to a crystal that really has none.", "The moment on Ce is the spin alone, without the orbital moment, which opposes the spin and is usually larger."], "caution": "Some of these results are doubtful; see the notes after them.", "structure": {"cell": {"a": 7.11, "b": 12.321, "c": 7.033, "beta": 109.72}, "sites": [["Na", "2a", 0, 0, 0], ["Na", "4g", 0, 0.3337, 0], ["Ce", "4h", 0, 0.1666, 0.5], ["Y", "2d", 0, 0.5, 0.5], ["S", "4i", 0.2536, 0, 0.7314], ["S", "8j", 0.2396, 0.3381, 0.7332]], "relaxed_in": "r²SCAN", "before_relaxation": {"source": "a calculated one from the Alexandria database", "space_group": "C2/m", "cell": {"a": 7.086, "b": 12.275, "c": 7.074, "beta": 109.52}, "sites": [["Na", "2a", 0, 0, 0], ["Na", "4g", 0, 0.334, 0], ["Ce", "4h", 0, 0.1667, 0.5], ["Y", "2d", 0, 0.5, 0.5], ["S", "4i", 0.2506, 0, 0.7299], ["S", "8j", 0.2401, 0.3369, 0.7311]]}}, "values": {"formation_energy_eV_per_atom": -2.107, "energy_above_hull_meV_per_atom": 4, "cohesive_energy_eV_per_atom": 4.86, "band_gap_eV": 0.79, "gap_is_direct": false, "least_direct_gap_eV": 0.83, "density_g_per_cm3": 3.61, "volume_Å3_per_atom": 24.17, "magnetic_order": "ferromagnetic", "kind_of_order_is_decided_in_this_method": false, "net_moment_μB_per_formula_unit": 2.0, "dimensions_of_bonding": 3, "is_polar": false, "nearest_neighbours_Å": {"Y–S": 2.76, "Ce–S": 2.85, "Na–S": 2.93}, "neighbours": {"Na1": "6 S (4 at 2.93 and 2 at 3.02 Å) [NaS₆ octahedron, angles 86 to 94°]", "Na2": "6 S (4 at 2.93 and 2 at 3.01 Å) [NaS₆ octahedron, angles 86 to 93°]", "Ce": "6 S (2 at 2.85 and 4 at 2.86 Å) [CeS₆ octahedron, angles 85 to 94°]", "Y": "6 S (2 at 2.76 and 4 at 2.77 Å) [YS₆ octahedron]", "S1": "1 Y at 2.76 Å, 2 Ce at 2.85 Å and 3 Na (2 at 2.93 and 1 at 3.02 Å)", "S2": "1 Y at 2.77 Å, 2 Ce at 2.86 Å and 3 Na (2 at 2.93 and 1 at 3.01 Å)"}, "lowest_mixture_of_other_formulas": [{"formula": "NaCeS2", "space_group": "R-3m", "share_of_atoms": 0.667, "formation_energy_eV_per_atom": -2.094, "structure_is_from": "the Materials Project"}, {"formula": "NaYS2", "space_group": "R-3m", "share_of_atoms": 0.333, "formation_energy_eV_per_atom": -2.146, "structure_is_from": "the Materials Project"}], "energy_above_that_mixture_meV_per_atom": 4}, "notes_on_the_results": {"notes": ["The lowest orders that were compared lie within 1 meV per magnetic atom of each other, so in this method the crystal would order only below about 10 K, if at all, unless other pairs of spins couple more strongly.", "Through its 6 S, each Na shares edges with 6 Na, 4 Ce and 2 Y, and corners with 4 Ce and 2 Y. Through its 6 S, Ce shares edges with 6 Na, 3 Ce and 3 Y, and corners with 6 Na. Through its 6 S, Y shares edges with 6 Na and 6 Ce, and corners with 6 Na.", "The magnetic order is undecided, since the lowest states are too close to rank with confidence.", "The gap depends on the order: in r²SCAN and on the same k-points, another state, with opposed spins and no net moment, has a gap that is 0.11 eV wider.", "The band gap is indirect, from Γ to the zone-boundary point k = (0, 1, 0). Both edges of the gap belong to the majority spin. The least direct gap within one spin lies at the zone-boundary point k = (0, 1, 0). Here k is in the reciprocal axes of the conventional cell."]}, "run_times": {"relaxation_and_ground_state": ["The learned potential PET-MAD, first guess at the structure, which DFT may not use (12 atoms): 17 s on 4 vCPUs (AMD EPYC).", "r²SCAN single point, 3 runs (12 atoms, spin-polarised): from 64 s to 1.7 min (both of those: 4×4×4 k-mesh, light settings) on 4 vCPUs (Intel Xeon), summing to 4.2 min.", "r²SCAN single point, 9 runs (spin-polarised): from 22 s (24 atoms, 32 k-points, light settings) to 63 s (12 atoms, 192 k-points) on 16 vCPUs (Intel Xeon), summing to 5.7 min.", "r²SCAN relaxation (12 atoms, 80 k-points, spin-polarised, 6 steps): 70 s on 16 vCPUs (Intel Xeon).", "r²SCAN single point (12 atoms, 4×4×4 k-mesh, light settings): 11 s on 4 vCPUs (Intel Xeon).", "r²SCAN single point, 4 runs (24 atoms, 32 k-points, spin-polarised, light settings): 26 to 46 s each on 16 vCPUs (Intel Xeon), summing to 2.3 min.", "r²SCAN single point with band energies, 2 runs (12 atoms, 135 k-points, spin-polarised): 33 s (bands at 19 k-points) and 56 s (bands at 152 k-points) on 16 vCPUs (Intel Xeon).", "Together these used 3.2 vCPU-hours."]}}